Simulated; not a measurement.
{"material": "TaV₂ on InGaAs₂(001)", "family": "metallic compounds on III–V and II–VI semiconductors", "design": {"semiconductor": "InGaAs2", "face": "(001)", "contact": "TaV2"}, "name": "TaV₂ on InGaAs₂(001)", "semiconductor": "InGaAs2", "semiconductor_face": "(001)", "contact": "TaV2", "contact_structure": "relaxed from COD 1527465", "contact_space_group": "Fd-3m", "spin": "none, so any magnetic order is left out", "terminating_element": null, "segregated_element": null, "method": "Periodic cells of alternating semiconductor and contact, each with two interfaces and its own orientation of the contact, which takes the strain. The learned potential PET-MAD chose each cell's endings and arrangement. Our DFT code then relaxed all but the semiconductor's middle in r²SCAN (PAW, 480 eV). A barrier joins r²SCAN's Fermi level to the bulk's HSE06 band edges through the electrostatic potential in that middle, with spin–orbit coupling in the valence edge. It and the interface energy are means of the cell's two interfaces. The interface energy is against the bulk semiconductor and the strained contact, whose strain energy is the learned potential's, at the chemical potentials given, which are in the middle of any range that is left free, and against the pure element for any added atoms. That with no reservoir has each cell at the potentials that favour it least, of those that the two crystals allow with the difference between the two mixed elements held as given. A relaxation has settled once its forces are under 0.12 eV/Å and the next step promises under 0.03 eV, or once they are under 0.35 eV/Å and two steps have gained under 0.03 eV.", "check_against_measurements": {"summary": "This method failed its comparison with measurements on such contacts. Against 47 published barriers of cleanly laid contacts on III–V crystals, nearly all pure metals and two on an antimony-covered face, it was 0.30 eV off (root mean square), and 0.19 eV too low on average. The difference between two contacts on one crystal was 0.22 eV off, which is worse than the 0.17 eV of predicting none, though the difference between two semiconductors under one metal did beat that. These compounds, the ordered alloys and interface energies are unchecked. So these values are this method's, and aren't known to be a real contact's.", "properties": {}}, "notes": ["arsenic's chemical potential is against its layers as r²SCAN relaxed them, which lie much further apart than in grey arsenic", "every interface is clean and at 0 K; the search lets the outer 3 to 4 Å of each crystal mix, which for a reactive metal can take up most or all of the contact, as that may be only 11 Å thick", "the search is short and can miss the lowest arrangement, and the barriers have no image lowering or band bending", "the k-mesh is shifted to leave out the zone's centre, so states at a band's very edge aren't sampled; a negative barrier means that the Fermi level lies in the band, and its size is rough", "VASP supplied the band edges' small steps from the k-mesh to the true extrema, and the spin–orbit shift", "the two mixed elements' chemical potentials differ as the energies of formation of InAs and GaAs do, or as nearly as the contact allows", "InGaAs₂ is an ordered crystal, which stands for the alloy with equal parts"], "caution": "Some of these results are doubtful; see the notes after them.", "electron_barrier_eV": -0.01, "hole_barrier_eV": 0.53, "hse06_band_gap_eV": 0.52, "interface_energy_J_per_m2": 0.13, "interface_energy_with_no_reservoir_J_per_m2": 0.34, "values_are": "means over the cells", "cells_without_a_result": 0, "barrier_standard_error_eV": 0.1, "barrier_standard_error_is": "from the 0.14 eV by which such a contact's cells usually scatter", "chemical_potentials_against_the_elements_eV": {"In": -0.36, "Ga": -0.49, "As": -0.36, "Ta": -0.18, "V": -0.09}, "cells": [{"contact_face": "(110)", "contact_strains_percent": [1.3, -4.5], "area_angstrom2": 103.5, "formula": "As55Ga25In24Ta36V66", "electron_barrier_eV": 0.05, "hole_barrier_eV": 0.47, "interface_energy_J_per_m2": 0.04, "rough_electron_barriers_at_the_semiconductors_upper_and_lower_faces_from_the_field_in_its_middle_eV": [0.18, -0.07], "k_mesh": [4, 2, 1], "largest_force_eV_per_angstrom": 0.114, "relaxation_settled": true, "thickest_mixed_layer_angstrom": 1.7, "contact_atoms": 102, "contact_atoms_over_3.6_angstrom_from_the_semiconductors": 64, "structure_from_the_learned_potential": {"lattice_angstrom": [[8.308, 0.0, 0.0], [0.0, 12.462, 0.0], [-0.664, -6.193, 39.195]], "species": ["V", "V", "V", "Ta", "Ta", "V", "V", "V", "Ta", "Ta", "Ta", "Ta", "V", "V", "V", "V", "V", "V", "As", "Ta", "Ta", "Ta", "Ta", "Ta", "Ta", "V", "V", "V", "V", "V", "As", "As", "As", "As", "As", "As", "In", "In", "In", "In", "In", "In", "As", "As", "As", "As", "As", "As", "Ga", "Ga", "Ga", "Ga", "Ga", "Ga", "As", "As", "As", "As", "As", "As", "In", "In", "In", "In", "In", "In", "As", "As", "As", "As", "As", "As", "Ga", "Ga", "Ga", "Ga", "Ga", "Ga", "As", "As", "As", "As", "As", "As", "In", "In", "In", "In", "In", "In", "As", "As", "As", "As", "As", "As", "Ga", "Ga", "Ga", "Ga", "Ga", "Ga", "As", "As", "As", "As", "As", "As", "In", "In", "In", "In", "In", "In", "As", "As", "As", "As", "As", "As", "Ga", "Ga", "V", "Ga", "Ga", "Ga", "Ga", "Ga", "As", "As", "As", "As", "As", "As", "V", "V", "V", "V", "V", "V", "Ta", "Ta", "Ta", "Ta", "Ta", "Ta", "V", "V", "V", "V", "V", "V", "Ta", "Ta", "Ta", "Ta", "Ta", "Ta", "V", "V", "V", "V", "V", "V", "V", "V", "V", "V", "V", "V", "Ta", "Ta", "Ta", "V", "V", "V", "Ta", "Ta", "Ta", "V", "V", "V", "V", "V", "V", "V", "V", "V", "Ta", "Ta", "Ta", "V", "V", "V", "Ta", "Ta", "Ta", "V", "V", "V", "V", "V", "V", "V", "V", "V"], "cartesian_positions_angstrom": [[4.127, 4.161, -15.731], [5.5, 2.075, -15.705], [2.752, 6.248, -15.705], [8.278, 5.72, -15.727], [8.288, 2.606, -15.726], [8.281, 10.393, -15.692], [6.895, 12.468, -15.688], [1.36, 8.316, -15.688], [5.508, 6.763, -15.656], [2.749, 1.562, -15.653], [2.749, 10.918, -15.643], [5.508, 9.868, -15.642], [7.541, 8.277, -14.454], [0.714, 0.05, -14.455], [6.099, 4.17, -14.429], [2.154, 4.155, -14.427], [3.462, 8.345, -14.408], [4.792, 12.44, -14.41], [8.28, 4.167, -13.48], [6.928, 1.64, -13.242], [1.325, 6.692, -13.243], [6.862, 10.871, -13.257], [1.39, 9.92, -13.256], [4.097, 2.566, -13.244], [4.156, 5.76, -13.244], [1.369, 2.115, -12.98], [6.884, 6.214, -12.985], [4.126, 10.396, -12.911], [2.731, 0.037, -12.813], [5.525, 8.288, -12.818], [0.308, 12.384, -12.034], [7.948, 8.402, -12.031], [3.166, 8.169, -11.956], [5.091, 0.167, -11.96], [2.43, 4.227, -11.891], [5.821, 4.094, -11.894], [6.104, 10.147, -10.373], [2.403, 1.693, -10.328], [5.911, 6.615, -10.331], [2.188, 10.668, -10.37], [1.851, 6.305, -10.169], [6.492, 2.024, -10.185], [8.303, 10.394, -8.791], [8.044, 6.247, -8.675], [0.28, 2.069, -8.663], [4.149, 10.39, -8.617], [3.989, 6.242, -8.613], [4.343, 2.072, -8.628], [0.061, -0.036, -7.326], [8.313, 4.16, -7.304], [8.25, 8.354, -7.335], [4.245, 12.462, -7.247], [4.159, 4.151, -7.274], [4.066, 8.322, -7.242], [6.315, -0.005, -5.92], [6.242, 4.149, -5.932], [6.186, 8.318, -5.939], [2.128, 12.453, -5.937], [2.077, 4.16, -5.931], [1.993, 8.313, -5.921], [6.231, 10.385, -4.323], [6.231, 2.077, -4.323], [6.231, 6.231, -4.323], [2.077, 10.385, -4.323], [2.077, 2.077, -4.323], [2.077, 6.231, -4.323], [0.0, 10.385, -2.726], [8.308, 2.077, -2.726], [8.308, 6.231, -2.726], [4.154, 10.385, -2.726], [4.154, 2.077, -2.726], [4.154, 6.231, -2.726], [0.0, 0.0, -1.363], [8.308, 4.154, -1.363], [8.308, 8.308, -1.363], [4.154, 12.462, -1.363], [4.154, 4.154, -1.363], [4.154, 8.308, -1.363], [6.231, 0.0, 0.0], [6.231, 4.154, 0.0], [6.231, 8.308, 0.0], [2.077, 12.462, 0.0], [2.077, 4.154, 0.0], [2.077, 8.308, 0.0], [6.231, 10.385, 1.597], [6.231, 2.077, 1.597], [6.231, 6.231, 1.597], [2.077, 10.385, 1.597], [2.077, 2.077, 1.597], [2.077, 6.231, 1.597], [0.0, 10.385, 3.195], [8.308, 2.077, 3.195], [8.308, 6.231, 3.195], [4.154, 10.385, 3.195], [4.154, 2.077, 3.195], [4.154, 6.231, 3.195], [0.0, 0.0, 4.557], [8.308, 4.154, 4.557], [8.308, 8.308, 4.557], [4.154, 12.462, 4.557], [4.154, 4.154, 4.557], [4.154, 8.308, 4.557], [6.229, 0.008, 5.97], [6.238, 4.127, 5.979], [6.232, 8.329, 5.971], [2.063, 12.412, 5.885], [2.089, 4.132, 5.892], [2.073, 8.338, 5.88], [2.159, 6.248, 7.41], [2.102, 2.026, 7.434], [6.318, 6.227, 7.564], [1.959, 10.37, 7.528], [6.167, 10.409, 7.614], [6.261, 2.061, 7.638], [0.169, 6.328, 9.128], [0.138, 2.112, 9.165], [4.087, 1.894, 9.143], [3.989, 10.341, 9.184], [4.163, 6.303, 9.142], [8.245, 10.424, 9.263], [3.527, 4.096, 10.261], [0.645, 4.163, 10.544], [0.547, 8.359, 10.6], [0.586, 0.131, 10.612], [3.465, 12.322, 10.623], [3.421, 8.346, 10.635], [6.173, 4.491, 10.944], [6.328, 8.152, 10.941], [1.185, 10.21, 12.133], [6.681, 1.894, 12.178], [5.802, 10.659, 12.192], [0.202, 6.482, 12.201], [3.013, 2.257, 12.244], [3.994, 6.119, 12.279], [2.073, 0.02, 12.934], [7.631, 4.192, 13.076], [0.687, 2.1, 13.13], [4.878, 8.383, 13.14], [3.498, 10.458, 13.154], [6.246, 6.275, 13.282], [2.031, 4.633, 13.244], [2.179, 7.893, 13.258], [4.896, 3.718, 13.377], [7.594, 8.848, 13.391], [7.668, 12.036, 13.409], [4.807, 0.53, 13.407], [1.428, 10.445, 14.587], [6.953, 2.146, 14.635], [8.34, 6.263, 14.635], [2.726, 2.081, 14.652], [5.528, 10.423, 14.653], [4.175, 6.296, 14.693], [0.704, 3.675, 15.79], [3.468, 8.882, 15.804], [0.695, 0.57, 15.818], [3.466, 11.979, 15.818], [6.247, 4.728, 15.837], [6.254, 7.83, 15.843], [2.084, 6.266, 15.816], [4.848, 2.124, 15.854], [0.72, 8.356, 15.84], [3.46, 4.191, 15.844], [7.64, 10.433, 15.854], [6.236, 0.049, 15.87], [4.158, 6.278, 17.156], [6.932, 2.129, 17.146], [1.397, 10.433, 17.134], [8.329, 6.272, 17.147], [2.77, 2.12, 17.147], [5.544, 10.427, 17.151], [2.092, 7.835, 18.395], [4.86, 3.682, 18.407], [7.631, 11.991, 18.4], [4.852, 8.354, 18.394], [7.624, 4.199, 18.397], [2.08, 0.046, 18.391], [7.622, 8.874, 18.401], [2.077, 4.716, 18.399], [4.845, 0.568, 18.402], [6.241, 6.274, 18.405], [0.697, 2.124, 18.394], [3.465, 10.429, 18.391], [8.316, 6.274, 19.68], [2.774, 2.128, 19.679], [5.544, 10.432, 19.674], [4.159, 6.272, 19.679], [6.93, 2.124, 19.679], [1.392, 10.431, 19.674], [6.24, 7.831, 20.945], [0.705, 3.684, 20.959], [3.472, 11.997, 20.944], [0.698, 8.352, 20.95], [3.464, 4.2, 20.97], [6.232, 0.048, 20.95], [3.461, 8.867, 20.944], [6.23, 4.718, 20.96], [0.694, 0.571, 20.944], [2.083, 6.273, 20.965], [4.848, 2.125, 20.967], [7.62, 10.43, 20.942], [4.156, 6.266, 22.233], [6.923, 2.117, 22.218], [1.404, 10.424, 22.212], [8.317, 6.283, 22.217], [2.775, 2.133, 22.232], [5.526, 10.438, 22.211]]}, "structure_relaxed_in_r2scan": {"lattice_angstrom": [[8.308, 0.0, 0.0], [0.0, 12.462, 0.0], [-0.663, -6.19, 39.209]], "species": ["V", "V", "V", "Ta", "Ta", "V", "V", "V", "Ta", "Ta", "Ta", "Ta", "V", "V", "V", "V", "V", "V", "As", "Ta", "Ta", "Ta", "Ta", "Ta", "Ta", "V", "V", "V", "V", "V", "As", "As", "As", "As", "As", "As", "In", "In", "In", "In", "In", "In", "As", "As", "As", "As", "As", "As", "Ga", "Ga", "Ga", "Ga", "Ga", "Ga", "As", "As", "As", "As", "As", "As", "In", "In", "In", "In", "In", "In", "As", "As", "As", "As", "As", "As", "Ga", "Ga", "Ga", "Ga", "Ga", "Ga", "As", "As", "As", "As", "As", "As", "In", "In", "In", "In", "In", "In", "As", "As", "As", "As", "As", "As", "Ga", "Ga", "Ga", "Ga", "Ga", "Ga", "As", "As", "As", "As", "As", "As", "In", "In", "In", "In", "In", "In", "As", "As", "As", "As", "As", "As", "Ga", "Ga", "V", "Ga", "Ga", "Ga", "Ga", "Ga", "As", "As", "As", "As", "As", "As", "V", "V", "V", "V", "V", "V", "Ta", "Ta", "Ta", "Ta", "Ta", "Ta", "V", "V", "V", "V", "V", "V", "Ta", "Ta", "Ta", "Ta", "Ta", "Ta", "V", "V", "V", "V", "V", "V", "V", "V", "V", "V", "V", "V", "Ta", "Ta", "Ta", "V", "V", "V", "Ta", "Ta", "Ta", "V", "V", "V", "V", "V", "V", "V", "V", "V", "Ta", "Ta", "Ta", "V", "V", "V", "Ta", "Ta", "Ta", "V", "V", "V", "V", "V", "V", "V", "V", "V"], "cartesian_positions_angstrom": [[4.129, 4.161, -15.732], [5.51, 2.074, -15.702], [2.749, 6.25, -15.702], [8.276, 5.716, -15.726], [8.292, 2.608, -15.726], [8.285, 10.392, -15.698], [6.897, 12.464, -15.687], [1.363, 8.322, -15.689], [5.534, 6.758, -15.628], [2.726, 1.566, -15.626], [2.762, 10.919, -15.618], [5.496, 9.867, -15.617], [7.566, 8.277, -14.425], [0.693, 0.048, -14.424], [6.111, 4.168, -14.447], [2.147, 4.157, -14.446], [3.485, 8.338, -14.386], [4.776, 12.447, -14.387], [8.283, 4.163, -13.432], [6.91, 1.623, -13.274], [1.353, 6.702, -13.274], [6.873, 10.878, -13.277], [1.389, 9.905, -13.278], [4.112, 2.565, -13.258], [4.147, 5.756, -13.262], [1.368, 2.121, -12.996], [6.891, 6.204, -13.001], [4.131, 10.392, -12.96], [2.714, 0.055, -12.807], [5.546, 8.265, -12.815], [0.276, 12.39, -11.983], [7.985, 8.39, -11.982], [3.162, 8.191, -11.919], [5.107, 0.136, -11.923], [2.434, 4.228, -11.892], [5.823, 4.092, -11.893], [6.076, 10.116, -10.397], [2.436, 1.667, -10.348], [5.863, 6.637, -10.351], [2.224, 10.692, -10.396], [1.782, 6.328, -10.194], [6.535, 1.993, -10.205], [8.306, 10.39, -8.827], [7.997, 6.243, -8.664], [0.31, 2.071, -8.66], [4.15, 10.387, -8.601], [3.944, 6.24, -8.623], [4.368, 2.072, -8.631], [0.072, -0.052, -7.345], [8.31, 4.157, -7.306], [8.236, 8.366, -7.348], [4.255, 12.466, -7.246], [4.155, 4.152, -7.288], [4.054, 8.311, -7.243], [6.33, -0.002, -5.918], [6.234, 4.149, -5.93], [6.176, 8.316, -5.933], [2.134, 12.456, -5.933], [2.076, 4.16, -5.93], [1.977, 8.311, -5.918], [6.231, 10.385, -4.323], [6.231, 2.077, -4.323], [6.231, 6.231, -4.323], [2.077, 10.385, -4.323], [2.077, 2.077, -4.323], [2.077, 6.231, -4.323], [0.0, 10.385, -2.726], [8.308, 2.077, -2.726], [8.308, 6.231, -2.726], [4.154, 10.385, -2.726], [4.154, 2.077, -2.726], [4.154, 6.231, -2.726], [0.0, 0.0, -1.363], [8.308, 4.154, -1.363], [8.308, 8.308, -1.363], [4.154, 12.462, -1.363], [4.154, 4.154, -1.363], [4.154, 8.308, -1.363], [6.231, 0.0, 0.0], [6.231, 4.154, 0.0], [6.231, 8.308, 0.0], [2.077, 12.462, 0.0], [2.077, 4.154, 0.0], [2.077, 8.308, 0.0], [6.231, 10.385, 1.597], [6.231, 2.077, 1.597], [6.231, 6.231, 1.597], [2.077, 10.385, 1.597], [2.077, 2.077, 1.597], [2.077, 6.231, 1.597], [0.0, 10.385, 3.195], [8.308, 2.077, 3.195], [8.308, 6.231, 3.195], [4.154, 10.385, 3.195], [4.154, 2.077, 3.195], [4.154, 6.231, 3.195], [0.0, 0.0, 4.557], [8.308, 4.154, 4.557], [8.308, 8.308, 4.557], [4.154, 12.462, 4.557], [4.154, 4.154, 4.557], [4.154, 8.308, 4.557], [6.229, -0.006, 5.958], [6.239, 4.132, 5.961], [6.236, 8.337, 5.956], [2.059, 12.394, 5.88], [2.094, 4.11, 5.885], [2.072, 8.327, 5.879], [2.184, 6.222, 7.403], [2.111, 1.998, 7.439], [6.35, 6.236, 7.544], [1.944, 10.352, 7.54], [6.178, 10.403, 7.629], [6.265, 2.055, 7.616], [0.209, 6.343, 9.11], [0.143, 2.144, 9.146], [4.101, 1.854, 9.137], [3.977, 10.332, 9.169], [4.19, 6.326, 9.125], [8.242, 10.474, 9.286], [3.54, 4.075, 10.238], [0.693, 4.194, 10.519], [0.49, 8.365, 10.602], [0.643, 0.178, 10.593], [3.42, 12.294, 10.604], [3.502, 8.351, 10.68], [6.103, 4.528, 11.003], [6.323, 8.114, 11.001], [1.199, 10.181, 12.142], [6.658, 1.936, 12.144], [5.802, 10.665, 12.159], [0.23, 6.519, 12.232], [2.969, 2.266, 12.231], [3.977, 6.099, 12.293], [2.053, 0.007, 12.935], [7.631, 4.218, 13.086], [0.655, 2.094, 13.125], [4.886, 8.389, 13.165], [3.498, 10.481, 13.135], [6.242, 6.285, 13.263], [2.025, 4.65, 13.295], [2.187, 7.903, 13.298], [4.851, 3.704, 13.401], [7.606, 8.864, 13.405], [7.647, 12.025, 13.409], [4.818, 0.555, 13.412], [1.434, 10.441, 14.58], [6.946, 2.144, 14.598], [8.32, 6.291, 14.634], [2.709, 2.092, 14.626], [5.518, 10.435, 14.616], [4.175, 6.288, 14.683], [0.679, 3.674, 15.777], [3.487, 8.888, 15.798], [0.697, 0.56, 15.788], [3.446, 11.997, 15.784], [6.251, 4.727, 15.804], [6.239, 7.839, 15.823], [2.087, 6.272, 15.859], [4.844, 2.126, 15.863], [0.727, 8.362, 15.852], [3.453, 4.19, 15.871], [7.63, 10.442, 15.864], [6.233, 0.055, 15.863], [4.174, 6.283, 17.143], [6.948, 2.135, 17.123], [1.412, 10.433, 17.114], [8.309, 6.275, 17.132], [2.747, 2.123, 17.119], [5.528, 10.438, 17.129], [2.087, 7.835, 18.405], [4.848, 3.686, 18.411], [7.62, 11.994, 18.399], [4.85, 8.36, 18.409], [7.624, 4.2, 18.401], [2.083, 0.052, 18.398], [7.629, 8.872, 18.401], [2.081, 4.718, 18.408], [4.85, 0.575, 18.403], [6.241, 6.279, 18.425], [0.693, 2.124, 18.406], [3.466, 10.441, 18.408], [8.319, 6.272, 19.687], [2.775, 2.127, 19.693], [5.537, 10.436, 19.686], [4.155, 6.28, 19.698], [6.926, 2.13, 19.688], [1.399, 10.436, 19.682], [6.235, 7.836, 20.968], [0.698, 3.682, 20.977], [3.467, 12.0, 20.963], [0.698, 8.352, 20.968], [3.467, 4.202, 20.981], [6.236, 0.052, 20.965], [3.466, 8.87, 20.966], [6.236, 4.72, 20.979], [0.699, 0.57, 20.963], [2.082, 6.274, 20.971], [4.85, 2.13, 20.972], [7.622, 10.434, 20.936], [4.133, 6.275, 22.271], [6.91, 2.121, 22.254], [1.39, 10.436, 22.238], [8.331, 6.285, 22.258], [2.799, 2.129, 22.269], [5.544, 10.432, 22.237]]}}, {"contact_face": "(111)", "contact_strains_percent": [-0.7, -4.5], "area_angstrom2": 103.5, "formula": "As54Ga24In24Ta36V78", "electron_barrier_eV": -0.08, "hole_barrier_eV": 0.6, "interface_energy_J_per_m2": 0.21, "k_mesh": [4, 2, 1], "largest_force_eV_per_angstrom": 0.093, "relaxation_settled": true, "thickest_mixed_layer_angstrom": 0.3, "contact_atoms": 114, "contact_atoms_over_3.6_angstrom_from_the_semiconductors": 70, "structure_from_the_learned_potential": {"lattice_angstrom": [[-8.308, 0.0, 0.0], [-4.154, -12.462, 0.0], [-3.923, -6.035, 40.365]], "species": ["V", "V", "V", "V", "V", "V", "V", "V", "V", "V", "V", "V", "V", "V", "V", "Ta", "Ta", "Ta", "Ta", "Ta", "As", "As", "As", "As", "As", "As", "V", "V", "V", "Ta", "In", "In", "In", "In", "In", "In", "As", "As", "As", "As", "As", "As", "Ga", "Ga", "Ga", "Ga", "Ga", "Ga", "As", "As", "As", "As", "As", "As", "In", "In", "In", "In", "In", "In", "As", "As", "As", "As", "As", "As", "Ga", "Ga", "Ga", "Ga", "Ga", "Ga", "As", "As", "As", "As", "As", "As", "In", "In", "In", "In", "In", "In", "As", "As", "As", "As", "As", "As", "Ga", "Ga", "Ga", "Ga", "Ga", "Ga", "As", "As", "As", "As", "As", "As", "In", "In", "In", "In", "In", "In", "As", "As", "As", "As", "As", "As", "Ga", "Ga", "Ga", "Ga", "Ga", "As", "Ga", "As", "As", "As", "As", "As", "V", "V", "V", "V", "V", "V", "V", "V", "V", "V", "V", "V", "V", "V", "V", "Ta", "Ta", "Ta", "Ta", "Ta", "V", "V", "V", "V", "V", "Ta", "Ta", "Ta", "Ta", "Ta", "V", "V", "V", "V", "V", "V", "V", "V", "V", "V", "V", "V", "V", "V", "V", "Ta", "Ta", "Ta", "Ta", "Ta", "V", "V", "V", "V", "V", "Ta", "Ta", "Ta", "Ta", "Ta", "V", "V", "V", "V", "V", "V", "V", "V", "V", "V", "V", "V", "V", "V", "V", "Ta", "Ta", "Ta", "Ta", "Ta", "V", "V", "V", "V", "V", "Ta", "Ta", "Ta", "Ta", "Ta"], "cartesian_positions_angstrom": [[-4.385, -3.693, -14.688], [-8.539, -8.605, -14.658], [-8.539, -3.626, -14.647], [-4.394, -8.676, -14.647], [-4.328, -11.131, -14.628], [-4.405, -6.146, -14.633], [-6.481, -2.417, -14.609], [-0.17, -1.169, -14.625], [-2.34, -4.881, -14.605], [-6.436, -12.374, -14.581], [-10.642, -9.883, -14.613], [-8.55, -6.162, -14.61], [-6.499, -7.414, -14.595], [-4.386, -1.167, -14.563], [-8.546, -11.13, -14.56], [-2.32, -2.359, -13.108], [-2.34, -7.346, -13.1], [-6.48, -4.944, -13.088], [-6.48, -9.915, -13.092], [-10.494, -12.39, -12.956], [-5.135, -2.724, -12.48], [-5.021, -7.476, -12.473], [-9.349, -9.602, -12.468], [-9.19, -4.806, -12.471], [-7.791, -12.373, -12.414], [-4.776, -12.375, -12.451], [-3.647, -4.871, -12.388], [-3.745, -9.875, -12.37], [-7.886, -2.418, -12.366], [-7.847, -7.395, -12.156], [-6.065, -5.635, -10.294], [-2.058, -6.606, -10.312], [-2.184, -2.229, -10.29], [-6.397, -10.099, -10.271], [-10.387, -10.96, -10.148], [-6.186, -1.426, -10.158], [-8.217, -6.317, -8.772], [-8.342, -2.118, -8.755], [-4.24, -10.322, -8.739], [-4.082, -6.169, -8.653], [-4.164, -2.029, -8.598], [-8.354, -10.424, -8.585], [-8.315, -8.314, -7.282], [-8.276, -4.198, -7.356], [-4.164, -8.283, -7.292], [-4.122, -4.123, -7.251], [-4.138, 0.003, -7.197], [-0.046, 0.004, -7.355], [-10.394, -8.295, -5.933], [-2.027, -4.151, -5.941], [-6.237, -8.311, -5.929], [-6.225, -4.166, -5.942], [-6.276, 0.001, -5.942], [-2.055, -0.0, -5.908], [-10.385, -10.385, -4.323], [-2.077, -6.231, -4.323], [-6.231, -10.385, -4.323], [-6.231, -6.231, -4.323], [-6.231, -2.077, -4.323], [-2.077, -2.077, -4.323], [-8.308, -10.385, -2.726], [-8.308, -6.231, -2.726], [-4.154, -10.385, -2.726], [-4.154, -6.231, -2.726], [-4.154, -2.077, -2.726], [-8.308, -2.077, -2.726], [-8.308, -8.308, -1.363], [-8.308, -4.154, -1.363], [-4.154, -8.308, -1.363], [-4.154, -4.154, -1.363], [-4.154, 0.0, -1.363], [0.0, 0.0, -1.363], [-10.385, -8.308, 0.0], [-2.077, -4.154, 0.0], [-6.231, -8.308, 0.0], [-6.231, -4.154, 0.0], [-6.231, 0.0, 0.0], [-2.077, 0.0, 0.0], [-10.385, -10.385, 1.597], [-2.077, -6.231, 1.597], [-6.231, -10.385, 1.597], [-6.231, -6.231, 1.597], [-6.231, -2.077, 1.597], [-2.077, -2.077, 1.597], [-8.308, -10.385, 3.195], [-8.308, -6.231, 3.195], [-4.154, -10.385, 3.195], [-4.154, -6.231, 3.195], [-4.154, -2.077, 3.195], [-8.308, -2.077, 3.195], [-8.308, -8.308, 4.557], [-8.308, -4.154, 4.557], [-4.154, -8.308, 4.557], [-4.154, -4.154, 4.557], [-4.154, 0.0, 4.557], [0.0, 0.0, 4.557], [-10.391, -8.298, 5.929], [-2.093, -4.132, 5.94], [-6.205, -8.28, 5.923], [-6.236, -4.278, 5.915], [-6.219, -0.054, 5.935], [-2.087, 0.046, 5.962], [-6.269, -2.208, 7.44], [-2.13, -2.033, 7.526], [-6.027, -10.315, 7.535], [-10.428, -10.421, 7.478], [-10.388, -6.206, 7.535], [-6.3, -6.286, 7.648], [-8.267, -9.794, 8.847], [-8.327, -2.102, 9.056], [-4.23, -2.441, 9.129], [-4.138, -6.41, 9.186], [-8.39, -6.061, 9.3], [-4.039, -10.537, 9.275], [-3.521, -8.437, 10.552], [-9.022, -8.116, 10.561], [-7.851, -0.271, 10.589], [-8.589, -3.95, 10.619], [-4.036, -4.394, 10.629], [-5.097, -0.729, 10.669], [-7.94, -11.076, 10.768], [-6.312, -3.584, 12.116], [-6.277, -8.413, 12.141], [-2.073, -0.946, 12.156], [-2.124, -5.927, 12.254], [-10.47, -10.888, 12.258], [-10.417, -8.409, 12.824], [-4.214, -2.212, 12.917], [-2.122, -3.454, 12.91], [-6.304, -1.003, 12.917], [-6.281, -10.923, 13.009], [-8.361, -12.217, 13.017], [-8.364, -2.233, 13.042], [-8.356, -9.663, 13.068], [-6.256, -5.987, 13.105], [-4.212, -7.192, 13.094], [-4.232, -9.674, 13.095], [-8.348, -7.207, 13.109], [-4.212, -12.17, 13.13], [-8.381, -4.698, 13.166], [-4.21, -4.717, 13.162], [-6.268, -3.449, 14.776], [-2.124, -0.983, 14.784], [-6.262, -8.45, 14.806], [-10.413, -10.94, 14.833], [-2.117, -5.963, 14.855], [-3.492, -3.455, 15.209], [-3.486, -8.453, 15.222], [-7.653, -0.976, 15.222], [-7.652, -10.95, 15.227], [-7.651, -5.958, 15.273], [-4.89, -0.973, 15.697], [-9.043, -8.453, 15.734], [-9.047, -3.457, 15.735], [-4.89, -10.941, 15.75], [-4.886, -5.956, 15.77], [-11.112, -12.197, 17.337], [-6.958, -9.702, 17.341], [-2.802, -7.212, 17.35], [-6.955, -4.706, 17.343], [-2.807, -2.221, 17.327], [-6.956, -2.214, 17.328], [-6.96, -12.19, 17.329], [-11.112, -9.693, 17.342], [-6.955, -7.202, 17.351], [-2.803, -4.701, 17.349], [-0.725, -0.975, 17.336], [-9.026, -10.947, 17.337], [-4.875, -8.452, 17.349], [-9.027, -5.958, 17.357], [-4.876, -3.458, 17.33], [-4.87, -10.942, 18.904], [-9.02, -8.45, 18.908], [-4.866, -5.953, 18.912], [-9.021, -3.461, 18.904], [-4.87, -0.972, 18.896], [-6.256, -3.462, 19.437], [-2.105, -0.972, 19.433], [-10.412, -10.943, 19.437], [-6.256, -8.449, 19.443], [-2.099, -5.955, 19.447], [-7.642, -0.971, 19.958], [-7.642, -10.942, 19.958], [-3.484, -8.448, 19.964], [-7.636, -5.953, 19.97], [-3.485, -3.46, 19.96], [-5.557, -2.219, 21.536], [-5.558, -12.183, 21.532], [-9.709, -9.694, 21.535], [-5.55, -7.195, 21.543], [-9.7, -4.709, 21.543], [-5.551, -4.712, 21.544], [-1.4, -2.218, 21.534], [-9.714, -12.193, 21.532], [-5.556, -9.692, 21.538], [-9.7, -7.202, 21.544], [-7.633, -3.467, 21.54], [-3.484, -0.974, 21.532], [-11.793, -10.942, 21.535], [-7.632, -8.445, 21.54], [-3.472, -5.956, 21.545], [-7.628, -0.97, 23.096], [-7.628, -10.94, 23.088], [-3.463, -8.442, 23.097], [-7.611, -5.952, 23.126], [-3.464, -3.465, 23.095], [-4.828, -5.953, 23.639], [-9.015, -3.46, 23.631], [-4.865, -0.977, 23.631], [-4.87, -10.932, 23.637], [-9.013, -8.453, 23.629], [-6.244, -3.475, 24.173], [-2.094, -0.961, 24.162], [-10.406, -10.948, 24.162], [-6.241, -8.426, 24.172], [-2.048, -5.953, 24.199]]}, "structure_relaxed_in_r2scan": {"lattice_angstrom": [[-8.308, 0.0, 0.0], [-4.154, -12.462, 0.0], [-3.948, -6.029, 40.36]], "species": ["V", "V", "V", "V", "V", "V", "V", "V", "V", "V", "V", "V", "V", "V", "V", "Ta", "Ta", "Ta", "Ta", "Ta", "As", "As", "As", "As", "As", "As", "V", "V", "V", "Ta", "In", "In", "In", "In", "In", "In", "As", "As", "As", "As", "As", "As", "Ga", "Ga", "Ga", "Ga", "Ga", "Ga", "As", "As", "As", "As", "As", "As", "In", "In", "In", "In", "In", "In", "As", "As", "As", "As", "As", "As", "Ga", "Ga", "Ga", "Ga", "Ga", "Ga", "As", "As", "As", "As", "As", "As", "In", "In", "In", "In", "In", "In", "As", "As", "As", "As", "As", "As", "Ga", "Ga", "Ga", "Ga", "Ga", "Ga", "As", "As", "As", "As", "As", "As", "In", "In", "In", "In", "In", "In", "As", "As", "As", "As", "As", "As", "Ga", "Ga", "Ga", "Ga", "Ga", "As", "Ga", "As", "As", "As", "As", "As", "V", "V", "V", "V", "V", "V", "V", "V", "V", "V", "V", "V", "V", "V", "V", "Ta", "Ta", "Ta", "Ta", "Ta", "V", "V", "V", "V", "V", "Ta", "Ta", "Ta", "Ta", "Ta", "V", "V", "V", "V", "V", "V", "V", "V", "V", "V", "V", "V", "V", "V", "V", "Ta", "Ta", "Ta", "Ta", "Ta", "V", "V", "V", "V", "V", "Ta", "Ta", "Ta", "Ta", "Ta", "V", "V", "V", "V", "V", "V", "V", "V", "V", "V", "V", "V", "V", "V", "V", "Ta", "Ta", "Ta", "Ta", "Ta", "V", "V", "V", "V", "V", "Ta", "Ta", "Ta", "Ta", "Ta"], "cartesian_positions_angstrom": [[-4.389, -3.706, -14.644], [-8.545, -8.64, -14.632], [-8.545, -3.66, -14.651], [-4.388, -8.687, -14.649], [-4.374, -11.142, -14.627], [-4.383, -6.16, -14.635], [-6.503, -2.44, -14.61], [-0.22, -1.204, -14.624], [-2.33, -4.902, -14.642], [-6.478, -12.4, -14.601], [-10.661, -9.914, -14.616], [-8.54, -6.189, -14.62], [-6.484, -7.44, -14.622], [-4.412, -1.18, -14.583], [-8.563, -11.163, -14.581], [-2.336, -2.416, -13.118], [-2.335, -7.358, -13.102], [-6.489, -4.977, -13.1], [-6.48, -9.924, -13.109], [-10.562, -12.414, -12.975], [-5.23, -2.704, -12.442], [-5.02, -7.497, -12.476], [-9.434, -9.662, -12.437], [-9.22, -4.824, -12.479], [-7.807, -12.398, -12.434], [-4.828, -12.395, -12.451], [-3.657, -4.811, -12.418], [-3.78, -9.913, -12.434], [-7.93, -2.432, -12.438], [-7.822, -7.491, -12.206], [-6.1, -5.654, -10.307], [-2.036, -6.634, -10.32], [-2.156, -2.234, -10.312], [-6.358, -10.093, -10.301], [-10.389, -11.003, -10.14], [-6.204, -1.406, -10.144], [-8.228, -6.281, -8.737], [-8.336, -2.111, -8.721], [-4.219, -10.325, -8.72], [-4.094, -6.181, -8.674], [-4.158, -2.038, -8.606], [-8.337, -10.409, -8.597], [-8.304, -8.301, -7.288], [-8.277, -4.19, -7.329], [-4.146, -8.275, -7.297], [-4.123, -4.138, -7.27], [-4.124, 0.005, -7.222], [-0.033, 0.01, -7.34], [-10.382, -8.298, -5.924], [-2.039, -4.148, -5.93], [-6.225, -8.311, -5.927], [-6.216, -4.16, -5.928], [-6.257, 0.002, -5.934], [-2.052, 0.001, -5.899], [-10.385, -10.385, -4.323], [-2.077, -6.231, -4.323], [-6.231, -10.385, -4.323], [-6.231, -6.231, -4.323], [-6.231, -2.077, -4.323], [-2.077, -2.077, -4.323], [-8.308, -10.385, -2.726], [-8.308, -6.231, -2.726], [-4.154, -10.385, -2.726], [-4.154, -6.231, -2.726], [-4.154, -2.077, -2.726], [-8.308, -2.077, -2.726], [-8.308, -8.308, -1.363], [-8.308, -4.154, -1.363], [-4.154, -8.308, -1.363], [-4.154, -4.154, -1.363], [-4.154, 0.0, -1.363], [0.0, 0.0, -1.363], [-10.385, -8.308, 0.0], [-2.077, -4.154, 0.0], [-6.231, -8.308, 0.0], [-6.231, -4.154, 0.0], [-6.231, 0.0, 0.0], [-2.077, 0.0, 0.0], [-10.385, -10.385, 1.597], [-2.077, -6.231, 1.597], [-6.231, -10.385, 1.597], [-6.231, -6.231, 1.597], [-6.231, -2.077, 1.597], [-2.077, -2.077, 1.597], [-8.308, -10.385, 3.195], [-8.308, -6.231, 3.195], [-4.154, -10.385, 3.195], [-4.154, -6.231, 3.195], [-4.154, -2.077, 3.195], [-8.308, -2.077, 3.195], [-8.308, -8.308, 4.557], [-8.308, -4.154, 4.557], [-4.154, -8.308, 4.557], [-4.154, -4.154, 4.557], [-4.154, 0.0, 4.557], [0.0, 0.0, 4.557], [-10.392, -8.291, 5.921], [-2.095, -4.12, 5.942], [-6.198, -8.223, 5.935], [-6.238, -4.276, 5.9], [-6.223, -0.033, 5.926], [-2.083, 0.087, 5.922], [-6.318, -2.198, 7.416], [-2.128, -1.972, 7.495], [-5.994, -10.284, 7.514], [-10.384, -10.405, 7.501], [-10.405, -6.21, 7.552], [-6.246, -6.232, 7.71], [-8.217, -9.775, 8.847], [-8.351, -2.075, 9.038], [-4.253, -2.357, 9.032], [-4.106, -6.291, 9.286], [-8.393, -6.025, 9.282], [-4.027, -10.484, 9.259], [-3.48, -8.397, 10.576], [-9.012, -8.091, 10.552], [-7.781, -0.222, 10.53], [-8.995, -3.918, 10.538], [-3.526, -4.153, 10.545], [-5.13, -0.696, 10.607], [-7.888, -11.123, 10.74], [-6.301, -3.594, 12.136], [-6.24, -8.421, 12.154], [-2.063, -1.01, 12.126], [-2.097, -6.01, 12.304], [-10.437, -10.889, 12.223], [-10.372, -8.441, 12.835], [-4.214, -2.262, 12.952], [-2.12, -3.52, 12.747], [-6.292, -1.01, 12.898], [-6.233, -10.949, 12.961], [-8.341, -12.254, 12.998], [-8.343, -2.28, 13.075], [-8.3, -9.715, 13.074], [-6.231, -6.02, 13.089], [-4.205, -7.213, 13.148], [-4.215, -9.698, 13.126], [-8.3, -7.223, 13.146], [-4.2, -12.211, 13.098], [-8.344, -4.721, 13.169], [-4.212, -4.745, 13.153], [-6.263, -3.474, 14.779], [-2.121, -1.008, 14.752], [-6.248, -8.474, 14.808], [-10.405, -10.969, 14.797], [-2.106, -5.996, 14.862], [-3.493, -3.491, 15.161], [-3.486, -8.472, 15.205], [-7.667, -0.995, 15.182], [-7.633, -10.972, 15.185], [-7.647, -5.978, 15.257], [-4.887, -0.999, 15.675], [-9.032, -8.481, 15.727], [-9.045, -3.485, 15.712], [-4.881, -10.972, 15.729], [-4.879, -5.971, 15.763], [-11.108, -12.22, 17.313], [-6.963, -9.728, 17.33], [-2.801, -7.232, 17.349], [-6.964, -4.727, 17.343], [-2.814, -2.24, 17.302], [-6.962, -2.231, 17.315], [-6.972, -12.215, 17.305], [-11.114, -9.712, 17.33], [-6.957, -7.23, 17.345], [-2.812, -4.714, 17.338], [-0.73, -0.997, 17.31], [-9.032, -10.966, 17.315], [-4.876, -8.468, 17.339], [-9.034, -5.979, 17.356], [-4.883, -3.47, 17.315], [-4.878, -10.967, 18.898], [-9.029, -8.47, 18.916], [-4.879, -5.969, 18.914], [-9.035, -3.479, 18.908], [-4.881, -0.99, 18.892], [-6.266, -3.478, 19.432], [-2.114, -0.99, 19.417], [-10.418, -10.959, 19.423], [-6.261, -8.472, 19.44], [-2.112, -5.971, 19.445], [-7.656, -0.991, 19.956], [-7.654, -10.963, 19.96], [-3.496, -8.468, 19.973], [-7.651, -5.972, 19.979], [-3.5, -3.478, 19.965], [-5.576, -2.23, 21.534], [-5.578, -12.208, 21.534], [-9.724, -9.709, 21.54], [-5.58, -7.216, 21.552], [-9.724, -4.73, 21.556], [-5.578, -4.723, 21.552], [-1.418, -2.234, 21.541], [-9.733, -12.202, 21.536], [-5.574, -9.716, 21.536], [-9.723, -7.211, 21.562], [-7.646, -3.486, 21.553], [-3.495, -0.985, 21.54], [-11.803, -10.968, 21.542], [-7.646, -8.457, 21.554], [-3.498, -5.972, 21.553], [-7.648, -0.99, 23.14], [-7.65, -10.956, 23.129], [-3.49, -8.466, 23.136], [-7.647, -5.97, 23.174], [-3.491, -3.477, 23.134], [-4.863, -5.97, 23.657], [-9.036, -3.478, 23.657], [-4.878, -0.985, 23.642], [-4.881, -10.957, 23.642], [-9.036, -8.464, 23.66], [-6.27, -3.487, 24.186], [-2.107, -0.975, 24.186], [-10.42, -10.972, 24.185], [-6.269, -8.449, 24.182], [-2.093, -5.973, 24.221]]}}], "notes_on_the_results": {"notes": ["in cells 1 and 2 the two interfaces together are rich in the semiconductor's anions, as the search could choose among a face's endings and add atoms; a real contact with fewer to draw on could have another barrier", "at electron barriers under 0.17 eV the Fermi level is inside r²SCAN's own conduction band, whose electrons may hold the barrier up", "in 1 of its 2 cells the two crystals have mixed, so the interface isn't abrupt: the barrier there is that of the mixed layer found, and not of the contact's own crystal and face, and the interface energy includes the heat of that reaction, as far as this thin cell and short search let it go", "the search could add or remove atoms at the chemical potentials given, as if from a reservoir, and the interface energy includes what that gained; had the two crystals been their only source, with pure elements left over or the alloy's proportions shifted, the same cells would give 0.34 J/m², or less if those elements reacted in turn", "along (001) this ordered alloy is a stack of pure planes, and the search tried only three of each face's four endings, so which parent compound's layer meets the contact, and a surplus of up to a plane, may come from that limit or from only a slight preference", "the calculated gap is 0.2 to 0.4 eV narrower than the measured one"]}, "run_times": ["structure search with the learned potential PET-MAD, 2 runs (206 to 216 atoms): 906 to 934 s each on 16 vCPUs (AMD EPYC, Intel Xeon).", "r²SCAN relaxation in our DFT code, 2 runs (206 to 216 atoms): 364 to 804 s each on 60 vCPUs (AMD EPYC).", "r²SCAN single point in our DFT code (206 atoms): 513 s on 60 vCPUs (AMD EPYC).", "r²SCAN single point in our DFT code (216 atoms): 265 s on 60 vCPUs (AMD EPYC)."]}